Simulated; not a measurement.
{"formula": "TiPt5", "space_group": "Cmmm", "property": "Bader charges", "method": {"name": "r²SCAN, with Bader's analysis of the density", "program": "our DFT code", "known_error": "In our tests on over 100 crystals, our DFT code's and VASP's mean charges of an element differed by 0.01 e in the median, and by about 0.3 e at most, in perchlorates, where our DFT code's match a calculation with all the electrons."}, "notes": ["Sites are numbered by element in the order of the structure's list, and are given only where an element's atoms differ by 0.05 e or more.", "A Bader charge is not an oxidation state: in a salt it's usually smaller, and in an alloy it also counts how the atoms share the space.", "Our own script averages the atoms' charges, and gives any maximum of the density on a bond between two like atoms of a non-metal or metalloid to those atoms.", "Electrons between the atoms, as in an electride, count as an atom's unless the density has a maximum there.", "The values leave out spin–orbit coupling."], "values": {"mean_charges_e": {"Ti": 1.71, "Pt": -0.34}, "charges_of_unlike_sites_e": {"Pt1": -0.44, "Pt2": -0.33, "Pt3": -0.31}, "mean_basin_volumes_Å3": {"Ti": 8.6, "Pt": 16.5}}, "structure": {"cell": {"a": 3.878, "b": 11.821, "c": 3.964}, "sites": [["Ti", "2a", 0, 0, 0], ["Pt", "2c", 0.5, 0, 0.5], ["Pt", "4i", 0, 0.3415, 0], ["Pt", "4j", 0, 0.165, 0.5]], "relaxed_in": "r²SCAN", "starting_structure": "a calculated one from the Alexandria database"}, "ground_state": {"method": "r²SCAN", "program": "our DFT code", "energy_above_hull_meV_per_atom": 0, "magnetic_order": "none"}, "run_times": {"this_property": ["Our DFT code, r²SCAN single point with Bader charges (6 atoms, 972 k-points): 22 s on 4 vCPUs (AMD EPYC)."]}}